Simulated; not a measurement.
{"formula": "Cu6Zn3Sn3Se4S8", "space_group": "Cm", "property": "point defect", "of": {"defect": "S vacancy", "site": ["S", "2a", 0.0335, 0, 0.084]}, "method": {"name": "DD-RSH-CAM supercell at one k-point, with the atoms held where r²SCAN left them after a search in PBEsol, and corrected for its size", "program": "VASP 6.6.1, with our DFT code for the band gap and the permittivities, and pydefect 0.10.1 for the correction", "known_error": "Seven anion vacancies' levels were 0.2 eV from measured ones on average."}, "notes": ["The remaining notes are on the crystal's structure and ground state.", "r²SCAN puts Cu's and Ag's filled d levels too high, so such a compound's gap is typically 0.6 to 1.1 eV too narrow, and can close."], "caution": "Some of these results are doubtful; see the notes after them.", "structure": {"cell": {"a": 7.799, "b": 7.742, "c": 17.033, "beta": 103.3}, "sites": [["Cu", "4b", 0, 0.2345, 0], ["Cu", "4b", 0.1628, 0.2498, 0.3289], ["Cu", "4b", 0.3354, 0.2361, 0.6698], ["Zn", "2a", 0.1785, 0, 0.8422], ["Zn", "2a", 0.507, 0, 0.5133], ["Zn", "2a", 0.8412, 0, 0.1723], ["Sn", "2a", 0.0023, 0, 0.5086], ["Sn", "2a", 0.3323, 0, 0.1702], ["Sn", "2a", 0.6662, 0, 0.8401], ["Se", "2a", 0.2189, 0, 0.4168], ["Se", "2a", 0.5495, 0, 0.0791], ["Se", "2a", 0.695, 0, 0.4161], ["Se", "2a", 0.8852, 0, 0.7499], ["S", "2a", 0.0335, 0, 0.084], ["S", "2a", 0.3686, 0, 0.7529], ["S", "4b", 0.0493, 0.2551, 0.5973], ["S", "4b", 0.2141, 0.2437, 0.9275], ["S", "4b", 0.3772, 0.2565, 0.2578]], "relaxed_in": "r²SCAN", "starting_structure": "a calculated one from the Materials Project"}, "values": {"host_band_gap_eV": 1.23, "stable_charges": [0], "further_charges_may_be_stable": true, "transition_levels": []}, "ground_state": {"method": "r²SCAN", "program": "our DFT code", "energy_above_hull_meV_per_atom": 18, "magnetic_order": "none"}, "notes_on_the_results": {"notes": ["Those differ slightly, which adds to the error of any difference between the runs, and can by itself fail a check.", "Charges from +2 to 0 were calculated, in a supercell of 96 atoms whose images lie 11.0 Å apart. There, at one mean-value k-point, away from Γ, VASP relaxed eight defect structures with PBEsol, and then, with r²SCAN, the best at each charge that the defect held. A relaxation stops, often at its first step in the second functional, once it is predicted to gain under 4 meV more in the first or 8 meV in the second, and that gain is counted. One that runs out of steps may have up to 50 meV left. The size correction (after Kumagai and Oba) uses a static permittivity of 10.9 to 12.0 by axis, from our DFT code's perturbation theory with r²SCAN. That functional gives this crystal a direct gap of only 0.19 eV, so the permittivity is a rough one, from a coarse k-mesh that avoids the points of high symmetry. Of three sites it is on the one that is lowest at a charge of +2, by 0.05 and 0.08 eV in PBEsol. Its other charges were started only there, and on another site its levels may differ. Of the five sites that S has, only three were calculated.", "VASP then ran DD-RSH-CAM on one of the defect's structures and on the perfect cell, with the atoms held. Those are the states that were stable in r²SCAN or might become so, and the hybrid hasn't tested any other charge. The valence-band top is the perfect cell's highest level, moved by r²SCAN's step from its k-point to the true top, and the gap of 1.2 eV is DD-RSH-CAM's by our DFT code. These values leave out spin–orbit coupling, which hardly changes the ground state's gap. DD-RSH-CAM's share of exact exchange falls from 100% at short range to 9% at long range, which is the inverse of the crystal's electronic permittivity, and is half way between at 0.4 Å. In our tests DD-RSH-CAM gives Cu₂O its measured gap, but makes those of CuCl, CuBr and CuI 0.5 to 0.8 eV too wide.", "The defect is neutral at every Fermi level, with no level found in the gap. No positive state was found to be stable in the gap. No negative state was found to be stable in the gap.", "Counting from the valence-band top, the study from r²SCAN's energies, in HSE06's gap of 0.9 eV, has no level in the gap.", "At a charge of 0, its 2 nearest Cu (at first 2.29 Å away) move about 0.55 Å outwards, its nearest Zn (at first 2.36 Å away) moves about 0.5 Å outwards, and its nearest Sn (at first 2.45 Å away) moves about 0.55 Å inwards.", "No run was made at a negative charge, since the search stops where PBEsol shows no level of the defect's own for more electrons, so such a state isn't ruled out.", "The remaining notes are on the crystal's structure and ground state.", "The ground state's band edges weren't searched for again with spin–orbit coupling, so its gap with that may be too wide."]}, "run_times": {"this_property": ["Our DFT code, r²SCAN DFPT permittivity and Born charges with their ground state (24 atoms, 80 k-points, further k-points of its own for the field's response): 6.5 min on 16 vCPUs (AMD EPYC).", "Our DFT code, RPA@r²SCAN dielectric matrix at one q-point with its ground state (24 atoms, 2 k-points, 2,088 empty bands, 100 eV screening cutoff): 1.9 min on 16 vCPUs (AMD EPYC).", "Our DFT code, DD-RSH-CAM single point (24 atoms, 48 k-points): 12 min on 32 vCPUs (AMD EPYC).", "Our DFT code, DD-RSH-CAM's screened stand-in single point with band energies (24 atoms, 48 k-points, bands at 1 k-point): 10 min on 32 vCPUs (AMD EPYC).", "Our DFT code, r²SCAN single point (24 atoms, 24 k-points): 33 s on 4 vCPUs (AMD EPYC).", "Our DFT code, HSE06 single point with band energies, 2 runs (24 atoms, 48 k-points): 6.8 min (bands at 1 k-point) and 8.6 min (bands at 5 k-points) on 32 vCPUs (AMD EPYC).", "Our DFT code, HSE06 single point (24 atoms, 48 k-points): 6.0 min on 32 vCPUs (AMD EPYC).", "Our DFT code, r²SCAN single point with band energies (24 atoms, 48 k-points, bands at 4 k-points): 16 s on 16 vCPUs (AMD EPYC).", "Our DFT code, r²SCAN DFPT permittivity and Born charges with their ground state (24 atoms, 18 k-points): 13 min on 16 vCPUs (AMD EPYC).", "Our DFT code, r²SCAN DFPT Γ-point phonons with their ground state (24 atoms, 18 k-points): 2.9 h on 16 vCPUs (AMD EPYC).", "pydefect, finite-size charge corrections, 5 runs: 2 to 3 s each on 4 vCPUs (AMD EPYC), summing to 13 s.", "Its runs, timed or not, include those on the perfect crystal, and the semilocal search for the defect's structures."]}}